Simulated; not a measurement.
{"formula": "Ba2ZrTiO6", "space_group": "Fm-3m", "property": "electronic permittivity and Born charges", "method": {"name": "HSE06 perturbation theory, with the ions held, on the structure from r²SCAN", "program": "dft", "known_error": "In our tests of HSE06 on 19 crystals without moments, the electronic permittivity was typically 2% from the measured one, and at worst 35% too low."}, "notes": ["The indices and the reflectance, at normal incidence, hold well below the gap and above the vibrations, and the polarisability is by Clausius and Mossotti's relation.", "Tensors have x along a and y in the plane of a and b, and a Born tensor is that of the atom at its site's listed position, with a row for each direction of the field.", "The structure's stability wasn't tested in HSE06.", "The remaining notes are on the crystal's structure and ground state.", "The gap in r²SCAN is typically 20 to 30% too narrow, by our tests."], "values": {"electronic_permittivity": 4.74, "refractive_index": 2.18, "principal_refractive_indices": [2.178, 2.178, 2.178], "birefringence": 0.0, "reflectance_below_the_gap": 0.137, "electronic_polarisability_Å3_per_formula_unit": 18.2, "electronic_permittivity_tensor": [[4.74, 0, 0], [0, 4.74, 0], [0, 0, 4.74]], "born_charges_e": [{"site": "Ba", "mean": 2.73}, {"site": "Zr", "mean": 6.4}, {"site": "Ti", "mean": 6.32}, {"site": "O", "mean": -3.03, "tensor": [[-5.05, 0, 0], [0, -2.02, 0], [0, 0, -2.02]]}]}, "structure": {"cell": {"a": 8.191}, "sites": [["Ba", "8c", 0.25, 0.25, 0.25], ["Zr", "4a", 0, 0, 0], ["Ti", "4b", 0.5, 0.5, 0.5], ["O", "24e", 0.2573, 0, 0]], "relaxed_in": "r²SCAN", "starting_structure": "a calculated one from the Open Quantum Materials Database"}, "ground_state": {"method": "r²SCAN", "program": "dft", "energy_above_hull_meV_per_atom": 1, "magnetic_order": "none"}, "run_times": {"this_property": ["HSE06 single point (10 atoms, 3×3×3 k-mesh): 6 s on 16 vCPUs (AMD EPYC).", "HSE06 DFPT permittivity and Born charges with their ground state (10 atoms, 3×3×3 k-mesh, 4×4×4 k-mesh for the field's response in a reduced basis, 2×2×2 k-mesh for the exact exchange in that response): 1.9 min on 16 vCPUs (AMD EPYC).", "Together these used 32 vCPU-minutes."]}}